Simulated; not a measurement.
{"formula": "VCr2Ni9", "space_group": "P4/mmm", "property": "orbital make-up of the electronic states", "method": {"name": "r²SCAN, with Löwdin's projections of the states", "program": "our DFT code", "known_error": "In our tests on 61 crystals, our DFT code and VASP agreed within 0.05 eV on a centre and 1 point on a share nine times in ten, but another choice of orbitals often changes a share by 10 to 60% of itself, and typically moves a centre by 0.1 eV, or by 0.3 for an early metal's d and 0.7 for a metal's p."}, "notes": ["Our DFT code projects the states on free atoms' orbitals, made orthogonal by Löwdin's method, and our own script averages over energy, so counts and shares are approximate.", "A shell's centre is the mean energy of the middle 80% of its filled states, over all its element's atoms, and its marks are the means around their 10% and 90% points. Its count includes its share of the bonds, so a formally empty shell has one too.", "Energies are from the Fermi level, and states are counted down to −12 eV, or −17 for V 3d and Cr 3d. A shell may have gaps between its marks, so its centre is a mean and needn't be a level. Weight in a distant band can pull a mark far out, and the centre too.", "Densities of states are of both spins, and are converged to about 5%, except beside narrow peaks and in dips. Those at the Fermi level are averaged over about 0.1 eV, so beside a steep edge they take in its tail.", "The rest of the states lies in shells that aren't named, such as most elements' outer s, or in no orbital, as between the atoms. Most metals' empty p shells aren't projected on, so their neighbours' counts and shares take in part of that weight.", "The remaining notes are on the crystal's structure and ground state.", "r²SCAN puts the magnetic metals Cr, Fe and Co too low in energy beside many of their compounds, so one that has been made can seem unstable, most of all where that element is among its competing phases.", "r²SCAN can give a metal moments that are too large, or that the real one lacks, and can choose the wrong order."], "structure": {"cell": {"a": 3.531, "c": 10.567}, "sites": [["V", "1a", 0, 0, 0], ["Cr", "2g", 0, 0, 0.3357], ["Ni", "1c", 0.5, 0.5, 0], ["Ni", "2e", 0, 0.5, 0.5], ["Ni", "2h", 0.5, 0.5, 0.3306], ["Ni", "4i", 0, 0.5, 0.1618]], "relaxed_in": "r²SCAN", "starting_structure": "a calculated one from the Alexandria database"}, "values": {"filled_shells": {"V 3d": {"electrons_per_atom": 3.9, "centre_eV": -2.93, "lower_mark_eV": -4.9, "upper_mark_eV": -0.9}, "Cr 3d": {"electrons_per_atom": 5.1, "centre_eV": -2.34, "lower_mark_eV": -4.6, "upper_mark_eV": -0.4}, "Ni 3d": {"electrons_per_atom": 8.8, "centre_eV": -2.25, "lower_mark_eV": -4.0, "upper_mark_eV": -0.7}}, "states_at_the_fermi_level_per_eV_per_atom": 0.62, "mean_states_per_eV_per_atom_in_ranges_from_the_fermi_level": {"−1.5 to 0 eV": 1.59, "−0.3 to 0 eV": 0.93, "0 to 0.3 eV": 0.7, "0 to 1.5 eV": 0.9}, "shares_at_the_fermi_level_percent": {"Ni 3d": 57, "Cr 3d": 29, "V 3d": 7, "the rest": 7}, "states_at_the_fermi_level_per_eV_per_atom_of_its_element": {"V 3d": 0.53, "Cr 3d": 1.08, "Ni 3d": 0.48}}, "ground_state": {"method": "r²SCAN", "program": "our DFT code", "energy_above_hull_meV_per_atom": 17, "magnetic_order": "ferromagnetic"}, "notes_on_the_results": {"notes": ["Within 1.5 eV of the Fermi level the density of states, per eV and atom and averaged over about 0.1 eV, is highest (2.50) at the lower end of that range. Within 1.5 eV of the Fermi level it is lowest (0.62) at the Fermi level."]}, "run_times": {"this_property": ["Our DFT code, r²SCAN single point with density of states (12 atoms, 400 k-points, 2,527-point k-mesh for the density of states, spin-polarised): 72 s on 16 vCPUs (AMD EPYC)."]}}